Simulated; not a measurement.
{"defect": "Hf in place of Ga", "place": "1.4 Å into the amorphous InGa₃Zn₂O₈ from interface 1, amorphous InGa₃Zn₂O₈ under amorphous HfO₂", "stack": "amorphous HfO₂ on amorphous InGa₃Zn₂O₈", "series": ["Hf on the Ga site of amorphous InGa₃Zn₂O₈ in a stack of amorphous HfO₂ on amorphous InGa₃Zn₂O₈, by its depth at interface 1, amorphous InGa₃Zn₂O₈ under amorphous HfO₂"], "model": "The clean cell has 260 atoms and is 11.0 × 11.0 Å in the plane. It repeats 14 Å of amorphous InGa₃Zn₂O₈ and 12 Å of amorphous HfO₂, with no vacuum. The periodic stack has 14 Å of amorphous InGa₃Zn₂O₈ and 12 Å of amorphous HfO₂, with two abrupt interfaces and no hydrogen. Both glasses were melted and quenched together, with walls to keep their cations from mixing, on the learned potential NEP89, and then annealed on the learned potential PET-MAD, while a restraint kept the layers from polarising along the normal. This one was chosen from 8 that r²SCAN relaxed, by their energies, gaps, built-in fields and odd coordinations. It was quenched as InGaZnO₄, and Ga then replaced half of the In, evenly in depth and on the sites with fewer neighbours. r²SCAN aged it by keeping whichever of 601 local disturbances lowered it, and relaxed its atoms and its period at a fixed area. The glass rearranged on that replacement, with atoms moving by up to 2.3 Å, so a site may have other neighbours than in the InGaZnO₄ stack. It is one model of many possible local structures.", "method": "Plane-wave PAW DFT in our DFT code, with waves that fade out about a cutoff of 510 eV and end at 561, the one k-point (¼, ¼, ¼) and 0.01 eV of Gaussian smearing. The meta-GGA r²SCAN and the screened hybrid HSE06 each relaxed all the atoms, at a fixed lattice. The learned potential PET-MAD, which knows no charge, relaxed 44 starts near this site and proposed 12 forms. Rough neutral single points, and then the relaxed states' orbitals, suggested which charges could be stable with the Fermi level between about 0.0 and 4.5 eV on HSE06's scale below. No charge past ±4 was tried, nor past ±2 in a cell that differs from the clean one only by an O atom or an added H. r²SCAN relaxed the likeliest forms, and some that were built by rule, with the charge +1 or 0. In each charge that it held, it also relaxed any new form among the lowest two that another learned potential found from those forms and 32 or more distortions. That search had two rounds, whose starts and forms are counted together, repeats included. The second had more and other distortions, and handed up to twice as many forms to r²SCAN. HSE06 relaxed the lowest of them and further starts, with the charge +1 or 0. Each charge's lowest state was then solved again, in every functional, with a free spin and a search for lower electronic states. A charge counts only if it stays at the defect. Its periodic images are removed by this study's own solution of Komsa and Pasquarello's model, with a Gaussian charge and a fitted dipole between layers of calculated permittivity, lined up at the far atoms. As a check, HSE06 relaxed each state again in a cell of twice the area, without that search. A layer's band edges are calculated apart, in the same functional on a k-mesh, and lined up by the potential at its inner atoms. They are the bulk material's, and lack a thin layer's confinement, though a monolayer's are those of the lone sheet. A crystal's have r²SCAN's shift from spin–orbit coupling, which nothing else has, and a glass's lie in the tails of its bands. No energy has vibrations or temperature.", "known_errors": "Against 10 measured levels of dangling bonds at Si and SiC under SiO₂, HSE06 was 0.58 eV off on average (28% of the gap). That failed our check, as it did no better between like cases than predicting no change. On Si its +1/0 levels were on average 0.31 eV too low (28%), and its 0/−1 levels 0.13 eV too high (12%). On SiC those of a C adatom over a second-layer C, which may not be the measured centre, were 2.01 eV too high (62%). Against 46 measured levels of main-group defects in bulk crystals, placed in the middle of such stacks' channels, HSE06 gave a value for 43, and was 0.13 eV off on average (7% of the gap). That missed our marks, but beat predicting no change between like cases. Against 24 measured levels of transition metals placed likewise, HSE06 was 0.18 eV off on average (13% of the gap). That passed our check. Against 9 measured levels in insulators, which are less surely assigned, HSE06 gave a value for 7, and was 0.54 eV off on average (8% of the insulator's calculated gap), mostly too low. That missed our marks, but beat predicting no change between like cases. Against 36 measured valence offsets at insulators, HSE06 was 0.73 eV off on average (36% of their size), mostly too low. That missed our marks, but beat predicting no change between like cases. HSE06's isotropic hyperfine couplings were a median of 22% from 9 measured ones. That missed our marks, but beat predicting no change between like cases. A 4×4 k-mesh moved r²SCAN's formation energies of seven defects by up to 0.03 eV (about 1%) in a stack on Si that is 12 Å wide, and a Si vacancy's by 0.18 eV (about 5%) in one of 11 Å. The search for forms had one round unless the method says two, and it can miss a lower one, above all in a glass. After one round, a harder search put some charge over 0.1 eV lower in r²SCAN in 18 of 70 random defects, by 0.55 eV on average (19% of those formation energies) and up to 1.3. After two, a third round did so in 8 of 50 others, by 0.47 eV on average (23% of those formation energies) and up to 1.0. A state with fewer than two unpaired electrons had our DFT code's light search for lower electronic states, and its standard one lowered none of 180 such states. In 139 defects, VASP's r²SCAN levels on the same structures differed by 0.02 eV on average (0.8% of the first layer's HSE06 gap).", "notes": ["In HSE06 these atoms have left their sites in the clean stack, by up to 1.6 Å: in charge +1, Zn42. The energies and levels of such a charge include that rearrangement.", "In charge +1 the atoms ended in different forms in HSE06 and r²SCAN, so part of their difference is one of structure.", "In HSE06's charge +1 the stack has rebonded well beyond the defect, and an atom over 5 Å away has moved by over 1 Å. Its energy and levels include that rearrangement.", "In HSE06's charge +1 the atoms that have moved or rebonded reach nearly or right across the cell, so that form may need its own periodic images. ", "None of the other charges that were tried gave HSE06 a deep level in that range. This cell can't show a shallow level.", "In HSE06 the valence band of amorphous HfO₂ reaches into the gap of amorphous InGa₃Zn₂O₈, to 0.52 eV, so a level or a Fermi level under that lies in that band."], "conventions": "Edges, levels and orbitals count from each functional's own valence edge of amorphous InGa₃Zn₂O₈, where that layer comes nearest to the defect. A formation energy has the Fermi level there, and exchanges atoms with hcp Hf and α-Ga. A solid element has its r²SCAN structure, a dense k-mesh, and no spin unless it's Cr, Mn, Fe, Co or Ni. A hybrid's energy for a metal is a doubtful zero, as the program often warned there of an unstable state, and its search lowered Co and Ni by 0.1 to 0.3 eV an atom. Atoms keep their numbers in the clean stack. The near atoms' places count from the defect's centre, with z across the layers. Each is at its periodic image nearest that, so a bond may cross the cell's edge. An IAO charge is an atom's charge in our DFT code's intrinsic atomic orbitals.", "the_site_in_the_clean_stack_in_HSE06": {"atoms": [{"atom": "Ga21", "bonds_angstrom": ["O 1.812", "O 1.911", "O 1.940", "O 1.971", "O 2.027"], "iao_charge": 1.03}]}, "band_edges_eV": {"HSE06": {"amorphous InGa₃Zn₂O₈": {"valence": 0.0, "conduction": 2.86}, "amorphous HfO₂": {"valence": 0.52, "conduction": 6.07}}, "HISS": {"amorphous InGa₃Zn₂O₈": {"valence": 0.0, "conduction": 3.81}, "amorphous HfO₂": {"valence": 0.55, "conduction": 6.91}}, "TASK": {"amorphous InGa₃Zn₂O₈": {"valence": 0.0, "conduction": 2.71}, "amorphous HfO₂": {"valence": 0.38, "conduction": 5.7}}, "r²SCAN": {"amorphous InGa₃Zn₂O₈": {"valence": 0.0, "conduction": 1.71}, "amorphous HfO₂": {"valence": 0.41, "conduction": 4.85}}}, "lowest held charges as the Fermi level rises through the gap of amorphous InGa₃Zn₂O₈": {"HSE06": ["+1"], "HISS": ["+1"], "TASK": ["+1"], "r²SCAN": ["+1"]}, "charge_states": [{"charge": "+1", "formation_energy_eV": {"HSE06": -8.42, "HISS": -9.35, "r²SCAN": -6.73}, "in_HSE06": {"net_spin_moment_mu_B": 0, "atoms": [{"atom": "Hf261", "bonds_angstrom": {"O85": 1.979, "O237": 1.999, "O213": 2.056, "O227": 2.108, "O197": 2.19, "O251": 2.21}, "iao_charge": 1.51}, {"atom": "Ga2", "bonds_angstrom": {"O90": 1.876, "O78": 1.925, "O218": 1.947, "O249": 1.969, "O212": 1.996}, "iao_charge": 1.08, "iao_charge_in_the_clean_stack": 1.06}, {"atom": "O91", "bonds_angstrom": {"Hf144": 1.952, "Hf147": 2.1, "In23": 2.384}, "bond_angles_degrees": [88.7, 100.1, 153.6], "iao_charge": -0.75, "iao_charge_in_the_clean_stack": -0.76}, {"atom": "O195", "bonds_angstrom": {"Ga15": 1.853, "Hf143": 2.064, "Hf144": 2.18}, "bond_angles_degrees": [99.4, 112.8, 135.8], "iao_charge": -0.77, "iao_charge_in_the_clean_stack": -0.8}, {"atom": "Ga5", "bonds_angstrom": {"O218": 1.809, "O105": 1.815, "O260": 1.836, "O250": 1.937}, "bond_angles_degrees": [93.2, 102.4, 107.7, 109.9, 120.1, 120.4], "iao_charge": 1.09, "iao_charge_in_the_clean_stack": 1.08}, {"atom": "O249", "bonds_angstrom": {"Ga3": 1.928, "Ga2": 1.969, "Zn42": 1.987}, "bond_angles_degrees": [109.9, 120.7, 129.3], "iao_charge": -0.96, "iao_charge_in_the_clean_stack": -0.88}, {"atom": "Ga8", "bonds_angstrom": {"O253": 1.84, "O235": 1.855, "O119": 1.888, "O112": 1.905}, "bond_angles_degrees": [89.5, 100.1, 108.1, 112.5, 121.0, 121.4], "iao_charge": 1.13, "iao_charge_in_the_clean_stack": 1.08}, {"atom": "O211", "bonds_angstrom": {"Ga29": 1.829, "Zn47": 1.907, "In26": 2.206}, "bond_angles_degrees": [90.3, 103.6, 117.9], "iao_charge": -0.95, "iao_charge_in_the_clean_stack": -0.91}], "new_bonds_angstrom": {"Ga2–O218": 1.95, "Ga15–O76": 1.88, "Zn42–O69": 1.99, "Zn55–O84": 2.24, "Zn55–O229": 2.19, "Zn60–O182": 1.97, "Zn60–O237": 1.87, "O64–Hf173": 2.31, "O73–Hf164": 2.49, "O85–Hf146": 2.59, "O85–Hf261": 1.98, "O136–Hf147": 2.26, "Hf171–O255": 2.48, "O197–Hf261": 2.19, "O213–Hf261": 2.06, "O227–Hf261": 2.11, "O237–Hf261": 2.0, "O251–Hf261": 2.21}, "broken_bonds_angstrom": {"Ga2–O91": 3.32, "Ga2–O195": 2.96, "Ga5–O249": 2.38, "Ga8–O211": 2.77, "Ga15–O182": 2.77, "Ga15–O237": 3.83, "Ga20–O218": 3.05, "In23–O212": 2.69, "In39–O181": 2.74, "Zn42–O112": 3.84, "Zn43–O69": 3.15, "Zn55–O182": 2.65, "Zn60–O72": 3.51, "Zn60–O259": 2.86, "O64–Hf180": 3.0, "O140–Hf179": 2.88, "Hf144–O237": 3.58, "Hf154–O217": 2.91}, "largest_move_of_a_host_atom_angstrom": {"within 5 Å": 1.32, "beyond": 1.58}, "included_correction_for_periodic_images_eV": 0.02, "near_atoms_angstrom": {"Hf261": [0.0, 0.0, 0.0], "O85": [-1.01, -0.45, 1.64], "O237": [1.66, -0.43, 1.03], "O213": [-0.33, 2.02, 0.2], "O227": [0.07, -1.95, -0.8], "O197": [0.91, 0.61, -1.9], "O251": [-1.68, 0.09, -1.43], "Zn57": [0.82, -1.28, 2.57], "Zn41": [-2.7, -0.92, 0.91], "Ga29": [-0.58, 0.68, -3.15], "Ga33": [0.37, 3.17, -1.08], "In26": [-1.65, -2.11, -2.06], "Ga20": [2.59, -0.08, -2.25], "Zn60": [3.12, 0.7, 1.35], "Ga12": [1.54, -2.88, -1.36], "O72": [0.36, 2.04, 3.08], "O191": [-3.03, -2.16, -0.49], "O211": [-0.71, -1.05, -3.75], "O112": [2.14, -1.81, -2.83], "O212": [3.13, -3.15, -0.49], "Hf144": [3.54, -3.43, 1.54], "Ga15": [5.21, -0.69, -0.38], "O105": [-3.33, -2.19, -3.48], "Ga8": [1.61, -2.32, -4.59], "O250": [-4.64, 0.33, -2.78], "Zn47": [-2.18, -1.5, -4.87], "O195": [5.1, -2.07, 0.85], "O218": [5.04, -1.84, -1.8], "In23": [2.44, 5.28, -0.13], "Hf143": [-5.03, -1.61, 2.66], "O119": [0.17, -3.52, -4.86], "O253": [1.89, -0.89, -5.71], "Ga5": [-5.0, -1.5, -3.3], "Ga2": [4.71, -3.75, -1.56], "Hf147": [4.65, 3.83, 2.07], "Ga3": [-3.61, -4.26, -3.56], "O78": [-4.82, -4.6, -0.67], "O235": [2.8, -3.71, -4.89], "O90": [3.81, -5.38, -1.74], "O91": [4.23, -5.24, 1.36], "O260": [5.2, -1.54, -4.95], "O249": [-5.48, -3.84, -3.35], "Zn42": [4.7, -3.51, -5.13]}}, "higher_forms_without_the_electronic_search": {"HSE06": [{"eV_higher": 0.94, "net_spin_moment_mu_B": 0, "new_bonds_angstrom": {"Zn57–O117": 2.04, "O73–Hf164": 2.59, "O82–Hf261": 2.34, "O85–Hf261": 1.97, "Hf178–O242": 2.41, "O197–Hf261": 2.13, "O213–Hf261": 2.13, "O227–Hf261": 2.09, "O237–Hf261": 2.22, "O251–Hf261": 2.54}, "broken_bonds_angstrom": {"Ga8–O211": 2.74, "Ga20–O82": 2.81, "Zn57–O237": 2.71}}], "r²SCAN": [{"eV_higher": 0.17, "net_spin_moment_mu_B": 0, "new_bonds_angstrom": {"Ga15–O76": 1.94, "Zn57–O117": 2.11, "Zn60–O182": 2.13, "Zn60–O237": 1.95, "O73–Hf164": 2.58, "O85–Hf261": 1.95, "O197–Hf261": 2.14, "O213–Hf261": 2.09, "O227–Hf261": 2.08, "O237–Hf261": 2.1, "O251–Hf261": 2.32}, "broken_bonds_angstrom": {"Ga2–O195": 2.4, "Ga15–O237": 3.48, "In23–O212": 2.72, "In28–O90": 3.06, "Zn60–O72": 3.01, "Zn60–O259": 3.25, "O109–Hf147": 3.21}}]}}], "to_add_to_HSE06's_formation_energies_eV": {"with Hf from amorphous HfO₂ that is in equilibrium with the element O": 10.39}, "charges_tried_and_not_held": {"HSE06": {"0": "an electron lay in the stack's own empty states, wholly or in part"}, "r²SCAN": {"0": "an electron lay in the stack's own empty states, wholly or in part"}}, "agreement_of_the_functionals": {"formation_energies_of_one_sign": "1 of 1"}, "run_times": ["r²SCAN relaxation in our DFT code, 11 runs (260 atoms): 201 to 732 s each on 16 vCPUs (AMD EPYC, Intel Xeon).", "search of the defect's forms with the learned potential PET-MAD, 2 runs (260 atoms): 245 to 283 s each on 16 vCPUs (AMD EPYC).", "r²SCAN single point with a search for lower states in our DFT code, 2 runs (260 atoms): 201 to 270 s each on 32 vCPUs (AMD EPYC).", "r²SCAN rough single points on the proposed forms in our DFT code, 2 runs (260 atoms): 75 to 162 s each on 16 vCPUs (AMD EPYC).", "relaxations with a learned potential, and not DFT, 2 runs (260 atoms): 7 to 17 s each on one shared H100.", "HSE06 relaxation in our DFT code, 4 runs (260 atoms): 405 to 1,348 s each on 32 vCPUs (AMD EPYC).", "HSE06 single point with a search for lower states in our DFT code, 2 runs (260 atoms): 1,134 to 1,706 s each on 32 vCPUs (AMD EPYC).", "HISS single point with a search for lower states in our DFT code (260 atoms): 80 s on one H100.", "HISS single point with a search for lower states in our DFT code (260 atoms): 1,857 s on 32 vCPUs (Intel Xeon).", "TASK single point with a search for lower states in our DFT code (260 atoms): 21 s on one H100.", "TASK single point with a search for lower states in our DFT code (260 atoms): 219 s on 32 vCPUs (AMD EPYC).", "r²SCAN relaxation in our DFT code (260 atoms): 20 s on one H100.", "HSE06 relaxation in our DFT code (520 atoms): 54 s on one H200.", "HSE06 relaxation in our DFT code (520 atoms): 86 s on one H100."]}